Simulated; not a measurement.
{"formula": "HfZr5", "space_group": "P-62m", "property": "plasma frequency and Fermi velocity", "method": {"name": "r²SCAN", "program": "The DFT code and BoltzTraP2 26.3.1", "known_error": "In our tests on 28 metals, its plasma frequencies missed the measured ones by 13% in the median and were mostly too high, most of all in the magnets Fe and FeSn, at 1.7 and 2.6 times the measured."}, "notes": ["BoltzTraP2 interpolated the bands from 728 irreducible k-points. The sums over the Fermi surface are at 300 K, without spin–orbit coupling. The plasma frequency is Drude's, unscreened. All electrons are taken to have one mean free path λ, which isn't calculated. Correlations that make electrons heavier are left out."], "values": {"plasma_frequency_eV": 3.6, "rms_fermi_velocity_1e5_m_per_s": 3.99, "resistivity_times_mean_free_path_1e-16_ohm_m2": 16.2, "lowest_plasma_frequency_eV": 3.48, "highest_plasma_frequency_eV": 3.83, "resistivity_times_mean_free_path_along_best_axis_1e-16_ohm_m2": 12.8, "resistivity_times_mean_free_path_along_worst_axis_1e-16_ohm_m2": 18.7}, "structure": {"cell": {"a": 5.608, "c": 5.136}, "sites": [["Hf", "1a", 0, 0, 0], ["Zr", "2c", "1/3", "2/3", 0], ["Zr", "3g", 0.3298, 0, 0.5]], "relaxed_in": "r²SCAN", "starting_structure": "a calculated one from the Open Quantum Materials Database"}, "ground_state": {"method": "r²SCAN", "program": "dft", "energy_above_hull_meV_per_atom": 27, "magnetic_order": "none"}, "notes_on_the_results": {"notes": ["The plasma frequency is 3.48 eV in the ab plane and 3.83 along c, with a root mean square of 3.60. On their own k-mesh, these sums have 0.73 states per eV and atom at the Fermi level.", "The resistivity times λ is 18.7 × 10⁻¹⁶ Ω m² in the ab plane and 12.8 along c, with a harmonic mean of 16.2.", "The remaining notes are on the crystal's structure and ground state.", "Another structure of this formula, one from our own calculations in space group Pmmm, lies 27 meV per atom below the crystal."]}, "run_times": {"this_property": ["r²SCAN single point with band energies, 2 runs (6 atoms, 392 k-points): 16 s (bands at 60 k-points) and 18 s (bands at 133 k-points) on 4 vCPUs (Intel Xeon).", "r²SCAN single point with band energies, 5 runs (6 atoms, 392 k-points): from 10 s (bands at 330 k-points) to 34 s (bands at 320 k-points) on 16 vCPUs, summing to 89 s.", "BoltzTraP2, band interpolation and Boltzmann transport, 4 runs (6 atoms): from 6 s (6 bands, 60 irreducible k-points) to 12 s (7 bands, 728 irreducible k-points) on 4 vCPUs (AMD EPYC), summing to 32 s.", "Together these used 28 vCPU-minutes."]}}